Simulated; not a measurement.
{"formula": "NaAgPuCl5", "space_group": "C2/c", "property": "band gap", "method": {"name": "HSE06, without phonons or spin–orbit coupling", "program": "dft", "known_error": "We have no test on such magnets, and in our tests on four magnetic dioxides of actinides HSE06 missed the measured gap by 0.3 eV on average."}, "notes": ["Spin–orbit coupling, which is left out, splits a partly filled f shell, and may change this gap markedly.", "The remaining notes are on the crystal's structure and ground state.", "A partly filled 5f shell has several states in r²SCAN, and a calculation can end in one that is up to 0.1 eV per atom above the lowest, with another gap and another ranking of the magnetic orders.", "r²SCAN puts the filled 5f levels of plutonium too high and the empty ones too low, so the real gap may be much wider than r²SCAN's, as it was by 1.5 to 2 eV in our tests of three dioxides.", "r²SCAN+rVV10 can choose the wrong magnetic order, or give one to a crystal that really has none."], "caution": "The crystal's structure or ground state is in some doubt; see the notes after the results.", "values": {"band_gap_eV": 3.38, "gap_type": "direct", "valence_top_at": "Γ", "conduction_bottom_at": "Γ", "least_direct_gap_eV": 3.38, "band_gap_with_spin_orbit_eV": null}, "structure": {"cell": {"a": 7.469, "b": 12.789, "c": 9.55, "beta": 104.12}, "sites": [["Na", "4e", 0, 0.4435, 0.25], ["Ag", "4e", 0, 0.7117, 0.25], ["Pu", "4a", 0, 0, 0], ["Cl", "4e", 0, 0.1037, 0.25], ["Cl", "8f", 0.1605, 0.4069, 0.9648], ["Cl", "8f", 0.1938, 0.1629, 0.6382]], "relaxed_in": "r²SCAN+rVV10", "starting_structure": "a calculated one from the Alexandria database"}, "ground_state": {"method": "r²SCAN+rVV10", "program": "dft", "energy_above_hull_meV_per_atom": 94, "band_gap_eV": 1.0, "band_gap_with_spin_orbit_eV": 0.85, "magnetic_order": "ferromagnetic", "kind_of_order_is_decided_in_this_method": false}, "notes_on_the_results": {"notes": ["Both edges belong to the majority spin.", "HSE06 with spin–orbit coupling isn't set up here for magnets. The change that the coupling makes in r²SCAN+rVV10 would leave a gap of 3.23 eV, but what it does to this partly filled shell there needn't hold in HSE06.", "The remaining notes are on the crystal's structure and ground state.", "The ground state's moments on plutonium are the spins alone, without the orbital moments that spin–orbit coupling brings. The real moments on plutonium, and their order, may be quite different, or they may vanish.", "The magnetic order is undecided, since the lowest states are too close to rank with confidence."]}, "run_times": {"this_property": ["HSE06 single point with band energies, 2 runs (16 atoms, 18 k-points, bands at 5 k-points, spin-polarised): 19 to 24 min each on 16 vCPUs (Intel Xeon).", "PBEsol+U single point, 2 runs (16 atoms, 8 k-points, spin-polarised): 26 s to 4.7 min each on 4 vCPUs (Intel Xeon).", "PBEsol+U search for the lowest filling of the orbitals (16 atoms, 8 k-points, spin-polarised, light settings): 6.0 min on 4 vCPUs (Intel Xeon).", "Together these used 12 vCPU-hours."]}}